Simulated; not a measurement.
{"formula": "V0.25Mn0.75B2", "space_group": "P6/mmm", "property": "random alloy", "of": {"alloy": "V1-xMnxB2", "x": 0.75}, "method": {"name": "r²SCAN on a special quasirandom cell of 60 atoms, at 0 K and without the entropy of mixing", "program": "The DFT code, and icet 4.0 for the arrangement", "known_error": "We have no test on such alloys, and in our tests on eight alloys of two metals, the mixing energy missed the measured or fitted one by 17 meV per atom on average, and by 48 in Cu–Au."}, "notes": ["In our tests on metals, r²SCAN made strong magnets' moments 14% too large on average, and gave moments to many that have no magnetic order, which can also shift a mixing energy.", "The distances are means over each shared site's 12 nearest atoms."], "values": {"mixing_energy_meV_per_atom": 27.4, "interaction_parameter_eV_per_shared_site": 0.439, "formation_energy_eV_per_atom": -0.418, "net_spin_moment_μB_per_atom": null, "mean_sizes_of_spin_moments_in_atomic_spheres_μB": {"Mn": 2.86, "V": 0.67}, "density_g_per_cm3": 5.31, "volume_Å3_per_atom": 7.87, "volume_above_vegards_law_percent": 0.4, "mean_nearest_neighbour_distances_Å": {"V–B": 2.3, "Mn–B": 2.3}}, "structure": {"cell": {"a": 3.001, "c": 3.028}, "sites": [[{"V": 0.25, "Mn": 0.75}, "1a", 0, 0, 0], ["B", "2d", "1/3", "2/3", 0.5]], "relaxed_in": "r²SCAN", "starting_structure": "one between the relaxed VB2 and MnB2, both begun in the structure of VB2, which is a measured one from the Crystallography Open Database"}, "ground_state": {"method": "r²SCAN", "program": "dft", "energy_above_hull_meV_per_atom": 47}, "notes_on_the_results": {"notes": ["Among measured and predicted phases the hull is of VMn2B4 (Immm) and MnB4 (Pnnm), and lies 20 meV per atom below the end members in this structure, from which the mixing energy is taken.", "The mixing energy takes the end members on the cell's own k-points, and would be 27.5 meV per atom with them on their usual meshes. In our tests on small cells of metals, the k-points left errors of up to 4 meV per atom in the mixing energy.", "The cell's spins were started in the antiferromagnetic order that was found for MnB2. No other start was tried, so a lower state may exist, and a real alloy's spins may be disordered. The mixing energy is taken from each end member's own lowest state, which for VB2 has no moments.", "The cell's net moment of 0.03 μB per atom doesn't count as a value, since it depends on how this one arrangement shares the atoms between the two directions of spin.", "The structure is the supercell's average, in VB2's symmetry, and the atoms lie up to 0.05 Å from its sites. A learned potential took the relaxation's first steps, and DFT finished it.", "The formation energy is relative to antiferromagnetic δ-Mn (lower in r²SCAN than its usual form), bcc V and α-rhombohedral B."]}, "run_times": {"this_property": ["r²SCAN single point, 9 runs: from 3 s (3 atoms, 8×8×8 k-mesh, spin-polarised) to 9 s (3 atoms, 4,320 k-points) on 4 vCPUs, summing to 42 s.", "r²SCAN relaxation, 2 runs (3 atoms): 6 s (1,764 k-points, 6 steps) and 13 s (22×22×22 k-mesh, 5 steps) on 4 vCPUs (Intel Xeon).", "r²SCAN single point with band energies (3 atoms, 13×13×13 k-mesh, bands at 632 k-points): 5 s on 4 vCPUs (AMD EPYC).", "The learned potential PET-OMat, first guess at the structure, which DFT may not use (3 atoms): 11 s on 4 vCPUs (AMD EPYC).", "r²SCAN single point, 12 runs: from 5 s (3 atoms, 12×12×12 k-mesh, light settings) to 27 s (6 atoms, 2,160 k-points, spin-polarised) on 4 vCPUs (Intel Xeon), summing to 2.5 min.", "r²SCAN single point (60 atoms, 216 k-points, spin-polarised): 7.3 min on 16 vCPUs (Intel Xeon).", "r²SCAN relaxation, 2 runs (spin-polarised): 12 s (6 atoms, 882 k-points, 6 steps) and 15 s (3 atoms, 1,911 k-points, 9 steps) on 4 vCPUs (Intel Xeon).", "r²SCAN relaxation, 4 runs (spin-polarised): from 8 s (6 atoms, 800 k-points, 7 steps) to 6.8 min (60 atoms, 100 k-points, 5 steps) on 16 vCPUs (Intel Xeon), summing to 7.3 min.", "r²SCAN single point with band energies, 2 runs (6 atoms, 2,048 k-points, spin-polarised): 7 s (bands at 330 k-points) and 9 s (bands at 1,046 k-points) on 16 vCPUs (Intel Xeon).", "r²SCAN single point with band energies, 2 runs (6 atoms, 2,048 k-points, spin-polarised): 13 s (bands at 38 k-points) and 13 s (bands at 40 k-points) on 4 vCPUs (Intel Xeon).", "The learned potential PET-OMat, relaxations of the shaken end members, with the choice of their supercell (60 atoms): 21 s on 4 vCPUs (AMD EPYC).", "icet and the learned potential PET-OMat, search for a special quasirandom structure, and its relaxation to start DFT from (60 atoms): 27 s on 4 vCPUs (AMD EPYC).", "Together these used 4.3 vCPU-hours.", "Its runs, timed or not, include those on its pure end members."]}}